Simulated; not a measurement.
{"formula": "Ho3(SeO3)4F", "space_group": "P6_3mc", "property": "orbital make-up of the electronic states", "method": {"name": "r²SCAN, with Löwdin's projections of the states", "program": "our DFT code", "known_error": "In our tests on 61 crystals, our DFT code and VASP agreed within 0.05 eV on a centre and 1 point on a share nine times in ten, but another choice of orbitals often changes a share by 10 to 60% of itself, and typically moves a centre by 0.1 eV, or by 0.3 for an early metal's d and 0.7 for a metal's p."}, "notes": ["Our DFT code projects the states on free atoms' orbitals, made orthogonal by Löwdin's method, and our own script averages over energy, so counts and shares are approximate.", "A shell's centre is the mean energy of the middle 80% of its filled states, over all its element's atoms, and its marks are the means around their 10% and 90% points. Its count includes its share of the bonds, so a formally empty shell has one too.", "What a shell has below the lowest energy that is counted, as in the 2s bands of N, O and F, is left out, so its count can be short.", "Energies are from the valence-band top, and states are counted down to −12 eV. A shell may have gaps between its marks, so its centre is a mean and needn't be a level. Weight in a distant band can pull a mark far out, and the centre too.", "The shares of the highest filled and the lowest empty state are means over any states that are degenerate with them. Those within 0.3 eV can differ, since a flatter band nearby can outweigh that state.", "The rest of the states lies in shells that aren't named, such as most elements' outer s, or in no orbital, as between the atoms. Most metals' empty p shells aren't projected on, so their neighbours' counts and shares take in part of that weight.", "The d shell of Ho is wide enough to take in part of the neighbours' states, so its weight in the filled states can be too high.", "These states are calculated without spin–orbit coupling, which would split Se 4p.", "The remaining notes are on the crystal's structure and ground state.", "Ho is calculated as trivalent, with its 4f electrons held in the core, so their moment and levels are left out. Its PAW file is pslibrary's, regenerated with an added f projector that was set by agreement with VASP.", "The gap in r²SCAN is usually too narrow, but the 4f levels that are left out, above all Pr's and Tb's, can really lie inside a wide gap, and make the real one narrower still."], "values": {"filled_shells": {"Ho 5d": {"electrons_per_atom": 1.1, "centre_eV": -3.47, "lower_mark_eV": -6.5, "upper_mark_eV": -0.9}, "Se 4p": {"electrons_per_atom": 2.1, "centre_eV": -4.67, "lower_mark_eV": -6.3, "upper_mark_eV": -1.0}, "O 2p": {"electrons_per_atom": 4.9, "centre_eV": -2.48, "lower_mark_eV": -5.8, "upper_mark_eV": -0.6}, "F 2p": {"electrons_per_atom": 5.6, "centre_eV": -3.87, "lower_mark_eV": -4.9, "upper_mark_eV": -2.7}}, "shares_within_0.3_eV_of_the_valence_band_top_percent": {"O 2p": 84, "Se 4p": 7, "Ho 5d": 2, "the rest": 6}, "shares_within_0.3_eV_of_the_conduction_band_bottom_percent": {"Se 4p": 49, "O 2p": 19, "Ho 5d": 8, "the rest": 24}, "shares_of_the_highest_filled_state_percent": {"O 2p": 99, "the rest": 1}, "shares_of_the_lowest_empty_state_percent": {"Se 4p": 49, "O 2p": 21, "Ho 5d": 5, "the rest": 24}}, "structure": {"cell": {"a": 10.316, "c": 6.732}, "sites": [["Ho", "6c", 0.4616, 0.5384, 0], ["Se", "2b", "1/3", "2/3", 0.4367], ["Se", "6c", 0.1551, 0.8449, 0.7702], ["O", "6c", 0.1843, 0.8157, 0.0103], ["O", "6c", 0.4188, 0.5812, 0.3223], ["O", "12d", 0.0809, 0.4163, 0.6967], ["F", "2b", "1/3", "2/3", 0.9509]], "relaxed_in": "r²SCAN", "starting_structure": "a calculated one from the Materials Project"}, "ground_state": {"method": "r²SCAN", "program": "our DFT code", "energy_above_hull_meV_per_atom": 0, "magnetic_order_without_4f_moments": "none"}, "run_times": {"this_property": ["Our DFT code, r²SCAN single point with density of states (40 atoms, 36 k-points, 441-point k-mesh for the density of states): 3.8 min on 16 vCPUs (Intel Xeon)."]}}